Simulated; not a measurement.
{"series": "Core levels after a step on Ge(100)-(2×1), with one H on each dimer atom: a precursor of Si binds at Ge–H and loses NMe₂ as HNMe₂", "what_changes": "the rest of the precursor", "about": "These values are gathered from the members' own records, and the series may have further members that aren't given here. A pair of members is compared in the methods that have both. The methods disagree on it if two put it in opposite orders, each by more than any stated margin, and it's otherwise too close to tell if one is within that margin. Signs are counted likewise. A percentage is null where the mean size is within the margin. Agreement between methods doesn't show that they're right.", "quantities": [{"quantity": "Si 2p3/2 binding energy from the clean face's vacuum level, in eV", "methods_and_checks": ["Plane-wave PAW DFT in VASP 6.6.1, as the difference of total energies with and without a core hole, corrected on a surface for the hole's periodic images. Each functional takes the same structure, which r²SCAN+rVV10 in our DFT code relaxed, mostly from a learned potential's proposal. Each element's binding energies are tied to one measured line, so the functionals' agreement on their size shows little, and it's their changes between members that test them. The runs have a frozen core, and on our test molecules r²SCAN's 2p shifts of Al, Si, P and S were on average 6 to 7% larger than all-electron PySCF's, by up to 0.6 eV, and some metals' were off by as large a share or more. A small shift whose initial- and final-state parts nearly cancel can be off by a larger one. A member with unlike atoms of an element gives the sort that its note names. Unless the quantity names an element, that atom can be of another element from one member to the next, as the one that binds comes first. Outside metals each face has its own zero, its vacuum level, so a change of binding energy between faces includes that of their potentials, and spectra wouldn't show it as it stands. Members can differ in their site and coverage, and their own records have the known errors."], "members": [{"member": "SiH(NMe₂)₃", "note": "2p3/2 of Si in C4H13N2Si, bonded to H and 2 N, and to Ge of the surface; its sort is unchecked against measurements", "r²SCAN": 105.0, "HSE06": 105.01, "PBEsol": 104.94}, {"member": "SiMe₃(NMe₂)", "note": "2p3/2 of Si in C3H9Si, bonded to 3 C, and to Ge of the surface; its sort is unchecked against measurements", "r²SCAN": 104.51, "HSE06": 104.51, "PBEsol": 104.52}], "agreement": {"margin": 0.1, "all methods": {"on_each_member's_sign": {"agree": 2, "disagree": 0}, "on_each_pair's_order": {"agree": 1, "disagree": 0}}, "HSE06 against r²SCAN": {"on_each_member's_sign": {"agree": 2, "disagree": 0}, "on_each_pair's_order": {"agree": 1, "disagree": 0}, "mean_difference": 0.005, "mean_absolute_difference_as_percent_of_the_mean_size": 0.0, "mean_absolute_difference_in_changes_between_members_as_percent_of_their_mean_size": 2.0}, "PBEsol against r²SCAN": {"on_each_member's_sign": {"agree": 2, "disagree": 0}, "on_each_pair's_order": {"agree": 1, "disagree": 0}, "mean_difference": -0.025, "mean_absolute_difference_as_percent_of_the_mean_size": 0.0, "mean_absolute_difference_in_changes_between_members_as_percent_of_their_mean_size": 14.3}}}, {"quantity": "C 1s binding energy from the clean face's vacuum level, in eV", "methods_and_checks": ["Plane-wave PAW DFT in VASP 6.6.1, as the difference of total energies with and without a core hole, corrected on a surface for the hole's periodic images. Each functional takes the same structure, which r²SCAN+rVV10 in our DFT code relaxed, mostly from a learned potential's proposal. Each element's binding energies are tied to one measured line, so the functionals' agreement on their size shows little, and it's their changes between members that test them. The runs have a frozen core, and on our test molecules r²SCAN's 2p shifts of Al, Si, P and S were on average 6 to 7% larger than all-electron PySCF's, by up to 0.6 eV, and some metals' were off by as large a share or more. A small shift whose initial- and final-state parts nearly cancel can be off by a larger one. A member with unlike atoms of an element gives the sort that its note names. Unless the quantity names an element, that atom can be of another element from one member to the next, as the one that binds comes first. Outside metals each face has its own zero, its vacuum level, so a change of binding energy between faces includes that of their potentials, and spectra wouldn't show it as it stands. Members can differ in their site and coverage, and their own records have the known errors."], "members": [{"member": "SiH(NMe₂)₃", "note": "1s of C in C4H13N2Si, bonded to 3 H and N; its sort is unchecked against measurements", "r²SCAN": 290.01, "HSE06": 290.0, "PBEsol": 289.93}, {"member": "SiMe₃(NMe₂)", "note": "1s of C in C3H9Si, bonded to 3 H and Si; its sort is unchecked against measurements", "r²SCAN": 288.83, "HSE06": 288.83, "PBEsol": 288.83}], "agreement": {"margin": 0.1, "all methods": {"on_each_member's_sign": {"agree": 2, "disagree": 0}, "on_each_pair's_order": {"agree": 1, "disagree": 0}}, "HSE06 against r²SCAN": {"on_each_member's_sign": {"agree": 2, "disagree": 0}, "on_each_pair's_order": {"agree": 1, "disagree": 0}, "mean_difference": -0.005, "mean_absolute_difference_as_percent_of_the_mean_size": 0.0, "mean_absolute_difference_in_changes_between_members_as_percent_of_their_mean_size": 0.8}, "PBEsol against r²SCAN": {"on_each_member's_sign": {"agree": 2, "disagree": 0}, "on_each_pair's_order": {"agree": 1, "disagree": 0}, "mean_difference": -0.04, "mean_absolute_difference_as_percent_of_the_mean_size": 0.0, "mean_absolute_difference_in_changes_between_members_as_percent_of_their_mean_size": 6.8}}}, {"quantity": "shift from the substrate's own line, of a surface atom that the species has changed, in eV", "methods_and_checks": ["Plane-wave PAW DFT in VASP 6.6.1, as the difference of total energies with and without a core hole, corrected on a surface for the hole's periodic images. Each functional takes the same structure, which r²SCAN+rVV10 in our DFT code relaxed, mostly from a learned potential's proposal. Each element's binding energies are tied to one measured line, so the functionals' agreement on their size shows little, and it's their changes between members that test them. The runs have a frozen core, and on our test molecules r²SCAN's 2p shifts of Al, Si, P and S were on average 6 to 7% larger than all-electron PySCF's, by up to 0.6 eV, and some metals' were off by as large a share or more. A small shift whose initial- and final-state parts nearly cancel can be off by a larger one. A member with unlike atoms of an element gives the sort that its note names. Unless the quantity names an element, that atom can be of another element from one member to the next, as the one that binds comes first. Outside metals each face has its own zero, its vacuum level, so a change of binding energy between faces includes that of their potentials, and spectra wouldn't show it as it stands. Members can differ in their site and coverage, and their own records have the known errors."], "members": [{"member": "SiH(NMe₂)₃", "note": "3d5/2 of surface Ge bonded to 3 Ge, and to Si of the species; its sort is unchecked against measurements", "r²SCAN": -0.14, "HSE06": -0.12, "PBEsol": -0.13}, {"member": "SiMe₃(NMe₂)", "note": "3d5/2 of surface Ge bonded to 3 Ge, and to Si of the species; its sort is unchecked against measurements", "r²SCAN": -0.15, "HSE06": -0.14, "PBEsol": -0.15}], "agreement": {"margin": 0.1, "all methods": {"on_each_member's_sign": {"agree": 2, "disagree": 0}, "on_each_pair's_order": {"agree": 0, "disagree": 0, "too_close_to_tell": 1}}, "HSE06 against r²SCAN": {"on_each_member's_sign": {"agree": 2, "disagree": 0}, "on_each_pair's_order": {"agree": 0, "disagree": 0, "too_close_to_tell": 1}, "mean_difference": 0.015, "mean_absolute_difference_as_percent_of_the_mean_size": 10.3, "mean_absolute_difference_in_changes_between_members_as_percent_of_their_mean_size": null}, "PBEsol against r²SCAN": {"on_each_member's_sign": {"agree": 2, "disagree": 0}, "on_each_pair's_order": {"agree": 0, "disagree": 0, "too_close_to_tell": 1}, "mean_difference": 0.005, "mean_absolute_difference_as_percent_of_the_mean_size": 3.4, "mean_absolute_difference_in_changes_between_members_as_percent_of_their_mean_size": null}}}]}